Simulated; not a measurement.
{"material": "amorphous Sn₄₃Ga₃₇Al₁₃Zn₇ oxide", "nominal_atomic_percent": {"Al": 4.85, "Ga": 13.81, "O": 62.69, "Sn": 16.04, "Zn": 2.61}, "how_its_cells_were_made": "The learned potential PET-MAD-S 1.6 cooled 6 melts of about 100 atoms (starting temperature 3300 to 3600 K) at 72 to 80 K/ps, with its pressure corrected to DFT's, to 45% of their starting temperature, and then to 300 K in a few ps. VASP, in r²SCAN+rVV10 without spin, then relaxed each glass's atoms and volume at 0 K. Springs kept the hot anions from pairing. So fast a quench leaves more disorder than a real glass has, and the composition may really crystallise or unmix.", "cell": "Number 5 of 6. One cell's values scatter about the glass's.", "atoms_in_the_cell": {"Al": 5, "Ga": 13, "O": 61, "Sn": 16, "Zn": 2}, "structure": {"method": "A learned potential's quench, last relaxed in r²SCAN+rVV10 by our DFT code.", "cubic_cell_side_angstrom": 10.698, "positions_angstrom": {"Al": [[8.8, 0.89, 6.44], [8.69, 4.19, 6.7], [5.24, 1.42, 2.74], [6.41, 1.96, 7.6], [5.9, 7.24, 9.58]], "Ga": [[3.27, 0.73, 8.76], [5.85, 5.32, 7.0], [1.24, 7.86, 10.45], [8.77, 7.55, 10.52], [5.34, 2.65, 10.47], [0.61, 3.17, 5.98], [3.57, 3.37, 7.3], [7.21, 4.54, 9.39], [7.32, 10.46, 3.51], [2.25, 9.17, 7.19], [7.44, 9.46, 8.09], [3.84, 8.17, 2.05], [3.03, 6.66, 8.35]], "O": [[6.12, 3.65, 8.13], [0.91, 8.93, 5.94], [4.23, 6.9, 9.76], [4.79, 6.54, 1.91], [0.71, 0.01, 2.86], [10.42, 6.75, 10.35], [7.37, 0.08, 10.53], [3.01, 9.84, 2.31], [1.92, 8.29, 8.81], [0.49, 9.46, 0.37], [2.48, 4.41, 1.87], [4.91, 2.18, 6.55], [7.83, 8.26, 6.7], [5.98, 8.94, 9.13], [2.33, 0.17, 5.01], [5.53, 6.9, 5.9], [3.42, 10.34, 10.29], [10.34, 5.33, 2.39], [1.0, 2.92, 3.57], [0.46, 3.51, 7.86], [9.73, 1.34, 10.06], [7.34, 6.02, 3.36], [7.43, 5.18, 6.03], [5.47, 8.92, 1.31], [7.1, 6.65, 0.09], [8.12, 2.51, 6.87], [5.28, 1.29, 9.12], [4.8, 1.37, 1.03], [1.86, 5.57, 4.66], [3.94, 5.16, 7.24], [2.04, 5.56, 9.48], [8.91, 10.69, 2.3], [2.44, 7.31, 1.03], [4.79, 4.33, 10.54], [7.21, 3.08, 10.62], [0.53, 7.95, 3.25], [2.44, 3.03, 5.84], [3.96, 2.16, 3.66], [0.1, 3.93, 10.47], [2.89, 2.56, 8.81], [9.58, 2.52, 2.11], [6.96, 1.47, 2.5], [10.39, 1.62, 5.62], [7.13, 0.35, 7.26], [9.4, 7.26, 5.06], [0.06, 6.62, 7.45], [8.85, 4.71, 8.47], [8.89, 8.7, 9.1], [1.32, 0.45, 8.85], [6.97, 8.64, 3.71], [4.4, 4.83, 4.41], [3.11, 7.56, 6.75], [6.57, 6.11, 8.49], [3.61, 10.45, 7.23], [1.54, 1.97, 0.69], [8.5, 0.38, 4.76], [10.06, 4.48, 5.54], [8.57, 8.1, 1.5], [3.41, 8.04, 3.94], [5.45, 0.18, 4.06], [9.63, 10.25, 7.33]], "Sn": [[10.69, 6.09, 4.13], [0.05, 5.31, 8.93], [1.91, 0.07, 0.99], [5.46, 10.36, 10.58], [1.77, 9.3, 4.01], [6.76, 7.35, 2.05], [10.05, 1.26, 3.64], [4.08, 0.83, 5.36], [3.69, 6.5, 5.17], [0.52, 3.71, 1.72], [8.3, 1.5, 0.86], [2.83, 3.8, 3.87], [3.5, 5.61, 0.54], [0.77, 2.28, 9.46], [9.87, 8.26, 6.82], [7.35, 7.05, 5.06]], "Zn": [[10.05, 9.09, 2.15], [10.15, 10.3, 9.3]]}}, "density": {"method": "The volume that VASP's r²SCAN+rVV10 gave after the learned potential's quench.", "known_error": "It was 4% from the measured density (root mean square) in 45 oxide glasses and dense films.", "g_per_cm3": 5.49}, "thermal_conductivity": {"method": "Calculated by the harmonic theory of Allen and Feldman, in r²SCAN+rVV10 without spin, by our plane-wave PAW DFT code. That relaxed the cell's atoms again at its volume, to 0.003 eV/Å, and found its force constants by perturbation theory, at 500 eV and Γ. They were interpolated to 4×4×4 wavevectors, with the long-ranged forces of the Born charges. A mode's diffusivity sums its couplings to the others by the heat flux, and we gave that sum's delta function a Gaussian's standard deviation of 1.2 meV, which is four spacings of the lower half of the modes. The modes have Bose–Einstein statistics, and the structure is frozen at every temperature. Anharmonicity, the long free paths of sound waves, any electrons' heat and a film's interfaces are left out.", "known_error": "It usually reads low, and it failed its check on films. For about 55 bulk oxide glasses at room temperature, it gave a median 0.8 of the measured value, and 0.65 to 1.1 for eight in ten. About a quarter of those were measured as diffusivities, which we multiplied by our own heat capacities. For 19 oxide and nitride films the median was 0.8 too, but that range was 0.5 to 1.6, and it predicted the changes between one laboratory's films no better than assuming none. In–Zn and In–Ga–Zn oxides read 0.45 to 0.75, and no oxide of Hf or Zr could be checked. Other temperatures are nearly unchecked, and the cold values can be much lower still, as Si₃N₄'s was at 100 K.", "at_300_k_w_per_m_k": 0.772, "along_x_y_and_z_at_300_k_w_per_m_k": [0.801, 0.725, 0.789], "by_temperature_w_per_m_k": {"100 K": 0.415, "150 K": 0.556, "200 K": 0.654, "250 K": 0.723, "300 K": 0.772, "400 K": 0.833, "500 K": 0.867, "600 K": 0.887}}, "dielectric_response": {"method": "Perturbation theory in r²SCAN+rVV10 by our DFT code, on a shifted 2×2×2 mesh, with the ions' part from the harmonic modes at Γ. One soft mode can dominate that part in a cell.", "known_error": "These weren't themselves checked against measurements. In 356 oxide cells both constants were a median 2% above those of a method in VASP, whose static constant erred by about 25% against measured oxides. That one was 1.6 to 1.8 times too high for five of nine films with much La or Zr, and only 0.4 to 0.6 of the four highest measured constants, those of Nb₂O₅, SrTa₂O₆, LaLuO₃ and a bismuth borate.", "electronic_dielectric_constant": 3.7, "static_dielectric_constant": 11.7, "mean_born_charges_e": {"Al": 2.85, "Ga": 2.96, "O": -1.98, "Sn": 4.0, "Zn": 2.15}}, "run_times": ["r²SCAN+rVV10 relaxation, perturbation theory with a field and Allen–Feldman sums in our DFT code (97 atoms): 462 s on 16 vCPUs (AMD EPYC)."]}